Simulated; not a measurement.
{"formula": "BaMg2Ti2O7", "space_group": "Imm2", "property": "band gap", "method": {"name": "HSE06, without phonons or spin–orbit coupling, but for the values that name the coupling", "program": "dft", "known_error": "In our tests on 25 oxides of early transition metals to which it gave 2 to 4 eV, HSE06 missed the measured gap, mostly an edge of absorption, by 0.4 eV on average, and was usually too wide."}, "notes": ["HSE06's band edges were sought on its k-mesh, at points where the ground state's bands lie at or near their edges, and where its own levels pointed to a narrower gap. So a place that symmetry doesn't fix is usually taken from those bands, and is only rough.", "Coordinates of k are in the reciprocal axes of the conventional cell."], "values": {"band_gap_eV": 3.84, "gap_type": "indirect", "valence_top_at": "zone-boundary point k = (0.5, 0.5, 0.5)", "conduction_bottom_at": "zone-boundary point k = (0, 1, 0)", "least_direct_gap_eV": 4.54, "least_direct_gap_at": "near k = (0.06, 0, 0)", "band_gap_with_spin_orbit_eV": 3.84}, "structure": {"cell": {"a": 3.991, "b": 16.661, "c": 4.143}, "sites": [["Ba", "2a", 0, 0, 0], ["Mg", "4d", 0, 0.25, 0.4732], ["Ti", "4d", 0, 0.3839, 0.0185], ["O", "2b", 0, 0.5, 0.9703], ["O", "4d", 0, 0.1206, 0.473], ["O", "4d", 0, 0.2671, 0.9686], ["O", "4d", 0, 0.3793, 0.4537]], "relaxed_in": "r²SCAN", "starting_structure": "a calculated one from the Alexandria database"}, "ground_state": {"method": "r²SCAN", "program": "dft", "energy_above_hull_meV_per_atom": 28, "band_gap_eV": 2.69, "magnetic_order": "none"}, "notes_on_the_results": {"notes": ["Spin–orbit coupling doesn't change the gap in r²SCAN on this structure, and so is taken not to change HSE06's."]}, "run_times": {"this_property": ["HSE06 single point with band energies (12 atoms, 64 k-points, bands at 4 k-points): 26 s on 16 vCPUs (AMD EPYC).", "r²SCAN+SOC single point with band energies (12 atoms, 64 k-points, with a search for the band edges over many further k-points): 37 s on 16 vCPUs (AMD EPYC).", "Together these used 17 vCPU-minutes.", "Of these, the runs added for a study of the band edges with spin–orbit coupling (methods run: r²SCAN+SOC) used 9.9 vCPU-minutes.", "A calculation may also rest on runs that weren't added for it."]}}